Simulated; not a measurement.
{"formula": "Y2RuRhGe2", "space_group": "Pmc2_1", "property": "electric field gradients and quadrupole couplings", "method": {"name": "r²SCAN", "program": "dft", "known_error": "In our tests on 74 crystals, 83 quadrupole couplings of various elements lay typically 10% from the measured ones, and within 25% four times in five, though small ones can be far off."}, "notes": ["The gradients are for atoms at rest. Vzz is the tensor's principal value of largest size. A coupling is the size of eQVzz/h, for the isotope's tabulated quadrupole moment Q (Stone, IAEA, INDC(NDS)-0833, 2021). A site's number counts its element's sites in the structure's order."], "caution": "Some of these results are doubtful; see the notes after them.", "values": {"sites": {"Y1": {"Vzz_1e21_V_per_m2": -4.12, "asymmetry": 0.99}, "Y2": {"Vzz_1e21_V_per_m2": 2.49, "asymmetry": 0.37}, "Ru": {"Vzz_1e21_V_per_m2": 6.17, "asymmetry": 0.35, "isotope": "101Ru", "quadrupole_coupling_size_MHz": 68.6, "highest_NQR_line_MHz": 20.1}, "Rh": {"Vzz_1e21_V_per_m2": 3.9, "asymmetry": 0.47}, "Ge1": {"Vzz_1e21_V_per_m2": 5.68, "asymmetry": 0.35, "Vzz_axis": "at 65° to its shortest bond (to Ru)", "isotope": "73Ge", "quadrupole_coupling_size_MHz": 26.9, "highest_NQR_line_MHz": 4.44}, "Ge2": {"Vzz_1e21_V_per_m2": 6.03, "asymmetry": 0.49, "Vzz_axis": "at 73° to its shortest bond (to Ru)", "isotope": "73Ge", "quadrupole_coupling_size_MHz": 28.6, "highest_NQR_line_MHz": 4.67}}}, "structure": {"cell": {"a": 4.363, "b": 7.345, "c": 6.992}, "sites": [["Y", "2a", 0, 0.0571, 0], ["Y", "2b", 0.5, 0.4428, 0.0155], ["Ru", "2a", 0, 0.3135, 0.6623], ["Rh", "2b", 0.5, 0.185, 0.3543], ["Ge", "2a", 0, 0.3607, 0.3057], ["Ge", "2b", 0.5, 0.1482, 0.7147]], "relaxed_in": "r²SCAN", "starting_structure": "a guess, made by putting other elements into another crystal's structure, and relaxing or resizing it with learned potentials"}, "ground_state": {"method": "r²SCAN", "program": "dft", "energy_above_hull_meV_per_atom": 11, "magnetic_order": "none"}, "notes_on_the_results": {"notes": ["By Löwdin's projections, Ge1's p orbital along the axis of Vzz holds 0.97 electrons, and the two across it 1.04 each on average; Ge2's p orbital along the axis of Vzz holds 0.98 electrons, and the two across it 1.04 each on average. These counts move charge from anions to cations, so they compare only between sites with like neighbours, and to about 0.03 electron. In our tests an imbalance of under 0.2 electron followed the gradient poorly.", "At Y1, Y2, Ru and Rh, a coarser mesh of k-points may change the gradient by up to a quarter, or by 0.04 × 10²¹ V/m² where it is small.", "Where the asymmetry is near 1, Vzz's sign and axis say little."]}, "run_times": {"this_property": ["r²SCAN single point with electric field gradients, 2 runs (12 atoms): 19 s (400 k-points) and 31 s (840 k-points) on 16 vCPUs (AMD EPYC).", "r²SCAN single point (12 atoms, 400 k-points): 27 s on 16 vCPUs (AMD EPYC).", "Together these used 21 vCPU-minutes."]}}